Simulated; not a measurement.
{"formula": "Sr4MgRe2O12", "space_group": "R-3m", "property": "band gap under pressure", "method": {"name": "r²SCAN, from cells of slightly less and more volume with the shape and atoms relaxed, at 0 K", "program": "dft", "known_error": "In our tests of r²SCAN on nine mostly stiff crystals without moments, the gap's dE/d ln V was on average 1.0 eV from the measured one and its dE/dP 7 meV per GPa, though a soft crystal's error per GPa can be many times that."}, "notes": ["The slopes leave out spin–orbit coupling, which can change them.", "The remaining notes are on the crystal's structure and ground state.", "The gap in r²SCAN is typically 20 to 30% too narrow, by our tests."], "caution": "Some of these results are doubtful; see the notes after them.", "values": {"gap_slope_with_pressure_meV_per_GPa": 6.3, "gap_slope_with_log_volume_eV": -0.75, "least_direct_gap_slope_with_log_volume_eV": -0.93, "hydrostatic_bulk_modulus_GPa": 119}, "structure": {"cell": {"a": 5.534, "c": 26.797}, "sites": [["Sr", "6c", 0, 0, 0.1324], ["Sr", "6c", 0, 0, 0.2915], ["Mg", "3a", 0, 0, 0], ["Re", "6c", 0, 0, 0.4206], ["O", "18h", 0.1591, 0.8409, 0.623], ["O", "18h", 0.1622, 0.8378, 0.4563]], "relaxed_in": "r²SCAN", "starting_structure": "a calculated one from the Materials Cloud three-dimensional crystals database, as copied in the data set Massive Atomic Diversity"}, "ground_state": {"method": "r²SCAN", "program": "dft", "energy_above_hull_meV_per_atom": 0, "band_gap_eV": 2.25, "band_gap_with_spin_orbit_eV": 2.21, "magnetic_order": "none"}, "notes_on_the_results": {"notes": ["With 2% less and more volume (steps of 0.02 in ln V), and the shape and atoms relaxed, the pressure changes by +2.50 and −2.26 GPa, which is a bulk modulus of 119 GPa. Each 1% of volume changes a by 0.31% and c by 0.39%.", "The r²SCAN gap changes by +15 meV when squeezed and by −15 meV when stretched, so dE/d ln V is −0.75 eV and dE/dP is 6.3 meV per GPa.", "The least direct gap changes by +19 meV when squeezed and by −18 meV when stretched, so its dE/d ln V is −0.93 eV and its dE/dP is 7.8 meV per GPa.", "Its elastic constants didn't settle whether the structure is mechanically stable, and these results are for it with its symmetry kept.", "A slope of under 1 eV in the volume is within the method's error, so even its sign is unsure."]}, "run_times": {"this_property": ["r²SCAN relaxation in a fixed cell, 5 runs (19 atoms, 196 k-points): from 12 s (5 steps) to 16 s (6 steps) on 16 vCPUs (AMD EPYC), summing to 67 s.", "r²SCAN single point with band energies, 3 runs (19 atoms, bands at 29 k-points): from 10 s (49 k-points) to 11 s (32 k-points) on 4 vCPUs (AMD EPYC), summing to 32 s.", "Together these used 20 vCPU-minutes."]}}